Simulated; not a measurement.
{"formula": "SnP2O7", "space_group": "P-1", "property": "band gap", "method": {"name": "HSE06, without phonons or spin–orbit coupling, but for the values that name the coupling", "program": "dft"}, "notes": ["The change that spin–orbit coupling makes to the gap is from HSE06 made self-consistent with it.", "Coordinates of k are in the reciprocal axes of the conventional cell."], "values": {"band_gap_eV": 6.27, "gap_type": "indirect", "valence_top_at": "zone-boundary point k = (0, 0.5, 0)", "conduction_bottom_at": "Γ", "least_direct_gap_eV": 6.41, "least_direct_gap_at": "Γ", "band_gap_with_spin_orbit_eV": 6.27, "least_direct_gap_with_spin_orbit_eV": 6.41}, "structure": {"cell": {"a": 5.116, "b": 6.764, "c": 8.415, "alpha": 68.66, "beta": 88.81, "gamma": 88.8}, "sites": [["Sn", "2i", 0.2419, 0.2104, 0.2312], ["P", "2i", 0.2474, 0.1161, 0.6636], ["P", "2i", 0.2768, 0.4512, 0.8127], ["O", "2i", 0.0356, 0.9407, 0.2842], ["O", "2i", 0.0958, 0.6414, 0.7396], ["O", "2i", 0.1765, 0.2867, 0.9781], ["O", "2i", 0.2857, 0.344, 0.6733], ["O", "2i", 0.3099, 0.1494, 0.4804], ["O", "2i", 0.4372, 0.9623, 0.7866], ["O", "2i", 0.4439, 0.4843, 0.1746]], "relaxed_in": "r²SCAN", "starting_structure": "a calculated one from the Materials Project"}, "ground_state": {"method": "r²SCAN", "program": "dft", "energy_above_hull_meV_per_atom": 0, "band_gap_eV": 5.08, "band_gap_with_spin_orbit_eV": 5.08, "magnetic_order": "none"}, "notes_on_the_results": {"on_the_method": {"known_error": "In our tests on 19 crystals other than halides to which it gave over 6 eV, HSE06 missed the measured gap, mostly an edge of absorption, by 0.65 eV on average, and was usually too narrow."}}, "run_times": {"this_property": ["HSE06 single point with band energies, 2 runs (20 atoms): 16 s (18 k-points, bands at 1 k-point) and 22 s (24 k-points, bands at 4 k-points) on 16 vCPUs (AMD EPYC).", "HSE06+SOC single point with band energies (20 atoms, 18 k-points, bands at 1 k-point): 2.1 min on 16 vCPUs (AMD EPYC).", "Together these used 44 vCPU-minutes."]}}